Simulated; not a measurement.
{"property": "adsorption energy", "adsorbate": "H", "adsorbate_name": "hydrogen atom", "adsorbate_formula": "H", "surface": "bare Cu(100)", "series": ["Adsorption of single atoms on bare Cu(100), changing the element", "Adsorption of H on bare Cu, changing the face"], "definition": "The energy of the slab with one adsorbate, less those of the relaxed clean slab and the free adsorbate, so that a negative one means binding. It has no zero-point, thermal or spin–orbit term.", "method": "Plane-wave PAW DFT, with a dipole correction and Gaussian smearing of 0.2 eV, extrapolated to none. r²SCAN+rVV10 relaxed the slabs at a cutoff of 570 eV with a shifted 2×2 mesh, and their energies are single points with a shifted 4×4 mesh. rev-vdW-DF2, vdW-DF2 and RPBE each relaxed the lowest structure and its references again, with no search of its own (so a looser form may be lower in it) and with the slab scaled to its own lattice, at 510 eV (570 for vdW-DF2). The free adsorbate is in a box, at Γ with 0.01 eV of smearing. The DFT code's cutoffs are the middle of a smooth edge, and its single points have its search for lower electronic states. The slab's runs have no spin, and that with the adsorbate was tested for a magnetic state.", "slab": "The slab was cut from the bulk crystal, with 4 atomic layers. The lowest 2 are held at the bulk's places. Its cell has 64 Cu, and one adsorbate on one side, which is 0.99 per nm².", "search": "The learned potential PET-MAD with D3 and another learned potential proposed poses from 128 starts and 8 further moves. DFT took a few steps in 4 trials, and went on to relax 3. The search didn't look for reactions with the surface or for sites beneath it, which may lie lower. Starts were put in contact, so a barrier may lie between the gas and a structure here.", "known_errors": "Against 21 measured energies of atoms, CH₃, CO and NO on late transition metals, most at a higher coverage than ours, r²SCAN+rVV10 failed our check. It missed them by 0.55 eV on average (23% of their mean), always binding too strongly, and changes between like cases by 0.14 eV (38%). The other methods' errors in the energies were 20% in rev-vdW-DF2, 8% in vdW-DF2 and 8% in RPBE. For CO and NO alone r²SCAN+rVV10's error was 51%, and it put CO on another site on 4 of 5 metals where it is measured on top. Against the RPA on its own structures, on Cu, Ru, Mo and TiN, r²SCAN+rVV10 bound molecules more strongly by 0.42 eV on average (44%, in 38 cases), and atoms and radicals by 0.45 eV (12%, in 17). rev-vdW-DF2 did so by 21% and 13%. In 70 random cases, two searches that were at least as thorough as this one differed by over 0.05 eV in five (by up to 1.2 eV, or about 50%), and in a sixth only one of them found a minimum with the molecule whole. So a lower structure is missed in a few per cent or more. In 25 cases, 1.3 to 2 times the area moved the energy by 0.02 eV on average (1%), and 0.19 at most. On ten metallic faces two more held layers moved CO's and O's energies by 0.06 eV on average (2%), and by 0.13 at most.", "adsorption_energy_eV": {"r²SCAN+rVV10": -2.65, "rev-vdW-DF2": -2.56, "vdW-DF2": -2.18, "RPBE": -2.28}, "agreement": "The 4 functionals agree on the sign. They span 0.47 eV, or 18% of r²SCAN+rVV10's value.", "the_same_from_half_of_H2_eV": {"r²SCAN+rVV10": -0.32, "rev-vdW-DF2": -0.13, "vdW-DF2": 0.26, "RPBE": 0.01}, "in_r²SCAN+rVV10": {"geometry": {"about": "A bond here is a distance within 0.4 Å of the sum of two covalent radii, or 0.3 Å with H.", "binding": "It is bonded to 4 Cu of the surface.", "bonds_to_the_surface": {"adsorbate H to surface Cu": {"ang": [1.86, 1.86, 1.87, 1.87], "bond_index_ICOBI": [0.12, 0.12, 0.12, 0.12]}}, "height_of_its_lowest_H_over_the_outermost_Cu_ang": 0.65, "largest_move_in_the_slab_but_for_H_ang": {"Cu": 0.06}, "shortest_distance_to_its_periodic_images_ang": 10.07}, "parts_of_the_energy_eV": {"straining_the_slab": 0.03, "joining_the_two_in_those_shapes": -2.68}, "rVV10's_term_within_the_whole_eV": -0.04, "bader_charges_e": {"net_on_the_adsorbate's_atoms": -0.3, "at_its_closest_bonds_before_and_after": {"surface Cu": [-0.02, 0.06]}}, "work_function_clean_and_covered_eV": [4.66, 4.66], "d_band_centre_of_the_clean_site_from_the_fermi_level_eV": {"Cu": -2.5}, "moments_muB": {"free_adsorbate": 1.0, "clean_slab": 0.0, "slab_with_the_adsorbate": 0.0, "of_which_on_the_adsorbate_by_hirshfeld": 0.0}, "vibrations": {"about": "Harmonic and unscaled. The slab is fixed. Modes against the surface are rough, and those under 100 cm⁻¹ aren't listed.", "adsorbed_per_cm": [734, 508, 508], "change_of_zero_point_energy_on_adsorption_eV": 0.11}, "other_relaxed_structures": [{"binding": "It is bonded to 2 Cu of the surface.", "closest_bonds": ["adsorbate H to surface Cu, 1.64 Å", "adsorbate H to surface Cu, 1.64 Å"], "energy_from_the_same_zero_eV": -2.56}], "structure": {"about": "In Å, from the slab's nearest atom, with z along the outward normal.", "cell_ang": [[10.07, 0.0, 0.0], [0.0, 10.07, 0.0], [0.0, 0.0, 22.0]], "adsorbate": ["H -1.24 -1.24 0.63"], "nearest_atoms_of_the_slab": ["Cu 0.00 0.00 0.00", "Cu 0.00 -2.48 0.00", "Cu -2.48 0.00 0.00", "Cu -2.48 -2.48 0.00", "Cu -1.24 -1.24 -1.82", "Cu -1.24 1.28 -1.77", "Cu 1.28 -1.24 -1.77", "Cu -3.76 -1.24 -1.77", "Cu -1.24 -3.76 -1.77", "Cu 0.02 2.53 -0.03"]}}, "as_the_other_functionals_relaxed_it": {"rev-vdW-DF2": {"lattice_longer_by_percent": 1.3, "bond_from_its_H_to_Cu_ang": 1.89}, "vdW-DF2": {"lattice_longer_by_percent": 5.4, "binding": "It is near enough to the surface's Cu for a long or partial bond.", "distance_from_its_H_to_Cu_ang": 1.94}, "RPBE": {"lattice_longer_by_percent": 3.2, "bond_from_its_H_to_Cu_ang": 1.91}}, "orbital_levels_from_the_vacuum_eV": {"about": "An empty level within 1.2 eV of the vacuum is left out.", "r²SCAN+rVV10": {"free_adsorbate": {"highest_filled": -7.98}}}, "runs_below": "They are those on the slab with its adsorbate, and any that ran out of memory. The references' had like inputs, and are left out with their warnings. The first steps were stopped after six on purpose, which the DFT code can call a failure.", "run_times": ["relaxations with a learned potential, and not DFT (65 atoms): 8 s on one shared H100.", "search for poses with the learned potential PET-MAD-S 1.6.0 and D3 (65 atoms): 427 s on 16 vCPUs (AMD EPYC).", "r²SCAN+rVV10 first steps from several poses in the DFT code (65 atoms): 633 s on 8 vCPUs (AMD EPYC).", "r²SCAN+rVV10 relaxation (65 atoms): 164 s on 8 vCPUs (AMD EPYC).", "r²SCAN+rVV10 forces at displaced structures, for vibrations, in the DFT code (65 atoms): 371 s on 8 vCPUs (AMD EPYC).", "r²SCAN+rVV10 single point, 2 runs (65 atoms): 162 to 955 s each on 16 vCPUs (AMD EPYC).", "rev-vdW-DF2 relaxation (65 atoms): 72 s on 8 vCPUs (AMD EPYC).", "rev-vdW-DF2 single point (65 atoms): 58 s on 16 vCPUs (AMD EPYC).", "vdW-DF2 relaxation (65 atoms): 93 s on 8 vCPUs (AMD EPYC).", "vdW-DF2 single point (65 atoms): 50 s on 16 vCPUs (AMD EPYC).", "RPBE relaxation (65 atoms): 72 s on 8 vCPUs (AMD EPYC).", "RPBE single point (65 atoms): 41 s on 16 vCPUs (AMD EPYC)."]}